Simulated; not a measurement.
{"formula": "SrMnRhP2", "space_group": "I-4m2", "property": "relaxed structure and formation energy", "method": {"name": "r²SCAN", "program": "dft", "known_error": "On magnetic metals in our tests, it missed measured formation enthalpies by 0.08 eV per atom and volumes by 2% on average. Its competing phases and elements may have used any of our builds. Put on one zero, their energies agreed within 0.13 meV per atom in nine of ten, but about one magnetic run in fifty ended in another state."}, "notes": ["A learned potential took the relaxation's first steps, and DFT finished it. No distortion of lower symmetry was looked for, except any that an order of spins or orbitals brings, so the crystal may be unstable against one.", "The hull is built from a list of measured and predicted phases of these elements, in the same method. Most of those were relaxed by a learned potential and then loosely by DFT, which in a few left the potential's cell as it was.", "In our tests the cohesive energies of 22 transition metals missed by 0.4 eV per atom on average, and a compound carries its elements' errors in proportion.", "The states at the Fermi level are averaged over about 0.1 eV.", "Our list of phases has no other structure of this formula, so none was compared.", "r²SCAN can give a metal moments that are too large, or that the real one lacks, and can choose the wrong order."], "caution": "Some of these results are doubtful; see the notes after them.", "structure": {"cell": {"a": 3.949, "c": 11.852}, "sites": [["Sr", "2a", 0, 0, 0], ["Mn", "2c", 0, 0.5, 0.25], ["Rh", "2d", 0, 0.5, 0.75], ["P", "4e", 0, 0, 0.3581]], "relaxed_in": "r²SCAN", "before_relaxation": {"source": "a calculated one from the Open Quantum Materials Database", "space_group": "I-4m2", "cell": {"a": 3.943, "c": 11.495}, "sites": [["Sr", "2a", 0, 0, 0], ["Mn", "2c", 0, 0.5, 0.25], ["Rh", "2d", 0, 0.5, 0.75], ["P", "4e", 0, 0, 0.3515]]}}, "values": {"formation_energy_eV_per_atom": -0.977, "energy_above_hull_meV_per_atom": 74, "cohesive_energy_eV_per_atom": 4.42, "band_gap_eV": 0.0, "states_at_fermi_level_per_eV_per_atom": 0.39, "unenhanced_sommerfeld_coefficient_mJ_per_K2_per_mol_of_atoms": 0.92, "density_g_per_cm3": 5.52, "volume_Å3_per_atom": 18.48, "magnetic_order": "antiferromagnetic", "kind_of_order_is_decided_in_this_method": true, "net_moment_μB_per_formula_unit": 0.0, "dimensions_of_bonding": 3, "is_polar": false, "nearest_neighbours_Å": {"Mn–P": 2.35, "Rh–P": 2.35, "Sr–P": 3.26}, "neighbours": {"Sr": "8 P at 3.26 Å [SrP₈ cube]", "Mn": "4 P at 2.35 Å and 4 Rh at 2.79 Å [MnP₄ tetrahedron, angles 107 to 114°]", "Rh": "4 P at 2.35 Å and 4 Mn at 2.79 Å [RhP₄ tetrahedron, angles 107 to 114°]", "P": "2 Mn at 2.35 Å, 2 Rh at 2.35 Å and 4 Sr at 3.26 Å"}, "shortest_distances_of_other_pairs_Å": {"Sr–Mn": 3.56, "Sr–Rh": 3.56, "Sr–Sr": 3.95, "Mn–Mn": 3.95, "Rh–Rh": 3.95}, "lowest_mixture_of_other_formulas": [{"formula": "SrMn2P2", "space_group": "I4/mmm", "share_of_atoms": 0.5, "formation_energy_eV_per_atom": -0.997, "structure_is_by_analogy": true}, {"formula": "SrRh2P2", "space_group": "P3_221", "share_of_atoms": 0.5, "formation_energy_eV_per_atom": -1.105, "structure_is_by_analogy": true}], "energy_above_that_mixture_meV_per_atom": 74}, "notes_on_the_results": {"notes": ["Through its 8 P, Sr shares faces with 4 Sr, edges with 4 Sr, 4 Mn and 4 Rh, and corners with 8 Mn and 8 Rh. Through its 4 P, Mn shares edges with 4 Sr and 4 Rh, and corners with 8 Sr and 4 Mn (Mn–P–Mn 114°). Through its 4 P, Rh shares edges with 4 Sr and 4 Mn, and corners with 8 Sr and 4 Rh (Rh–P–Rh 114°).", "The formation energy is relative to fcc Sr (ferromagnetic in r²SCAN, unlike the real metal; the moments lower that metal by about 8 meV per Sr atom), antiferromagnetic δ-Mn (lower in r²SCAN than its usual form), fcc Rh and black P (measured enthalpies usually start from red P or else from white P, which lies higher).", "In its magnetic order, a distortion strains the crystal by up to 0.6% and shifts atoms by up to 0.02 Å, which is averaged out in the structure that is given."]}, "run_times": {"relaxation_and_ground_state": ["The learned potential PET-OMat, first guess at the structure, which DFT may not use (5 atoms): 11 s on 4 vCPUs (AMD EPYC).", "r²SCAN single point, 6 runs (spin-polarised): from 7 s (5 atoms, 100 k-points) to 27 s (10 atoms, 256 k-points, light settings) on 4 vCPUs (AMD EPYC), summing to 1.7 min.", "r²SCAN single point, 4 runs (spin-polarised): from 14 s (10 atoms, 288 k-points, light settings) to 54 s (20 atoms, 144 k-points, light settings) on 16 vCPUs, summing to 1.8 min.", "r²SCAN relaxation, 2 runs (spin-polarised): 12 s (5 atoms, 512 k-points, 6 steps) and 29 s (10 atoms, 225 k-points, 5 steps) on 16 vCPUs (AMD EPYC).", "r²SCAN single point with band energies (10 atoms, 525 k-points, bands at 314 k-points, spin-polarised): 41 s on 16 vCPUs (AMD EPYC).", "Together these used 58 vCPU-minutes."]}}